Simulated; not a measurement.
{"formula": "La3In4Ga2", "space_group": "C2/m", "property": "relaxed structure and formation energy", "method": {"name": "r²SCAN", "program": "dft", "known_error": "On alloys and other crystals with few anions or none in our tests, it missed measured formation enthalpies by 0.05 eV per atom and volumes by 1.5% on average. Its competing phases and elements may have used any of our builds. Put on one zero, their energies agreed within 0.13 meV per atom in nine of ten, but about one magnetic run in fifty ended in another state."}, "notes": ["The hull is built from a list of measured and predicted phases of these elements, in the same method. Most of those were relaxed by a learned potential and then loosely by DFT, which in a few left the potential's cell as it was.", "The states at the Fermi level are averaged over about 0.1 eV.", "A label such as La1 counts that element's sites, in the structure's order.", "The formation energy is relative to double hcp La, tetragonal In and α-Ga.", "Our list of phases has no other structure of this formula, so none was compared."], "structure": {"cell": {"a": 12.094, "b": 4.606, "c": 9.21, "beta": 101.87}, "sites": [["La", "2a", 0, 0, 0], ["La", "4i", 0.3302, 0, 0.338], ["In", "4i", 0.0429, 0, 0.3693], ["In", "4i", 0.2894, 0, 0.9447], ["Ga", "4i", 0.367, 0, 0.6965]], "relaxed_in": "r²SCAN", "before_relaxation": {"source": "a calculated one from the Alexandria database", "space_group": "C2/m", "cell": {"a": 11.645, "b": 4.79, "c": 9.404, "beta": 111.27}, "sites": [["La", "2a", 0, 0, 0], ["La", "4i", 0.3223, 0, 0.3514], ["In", "4i", 0.0246, 0, 0.3562], ["In", "4i", 0.2655, 0, 0.9233], ["Ga", "4i", 0.3757, 0, 0.7057]]}}, "values": {"formation_energy_eV_per_atom": -0.684, "energy_above_hull_meV_per_atom": 36, "cohesive_energy_eV_per_atom": 3.69, "band_gap_eV": 0.0, "states_at_fermi_level_per_eV_per_atom": 0.52, "unenhanced_sommerfeld_coefficient_mJ_per_K2_per_mol_of_atoms": 1.21, "density_g_per_cm3": 6.72, "volume_Å3_per_atom": 27.89, "magnetic_order": "none", "dimensions_of_bonding": 3, "is_polar": false, "nearest_neighbours_Å": {"In–Ga": 2.64, "La–Ga": 3.24, "La–In": 3.33}, "neighbours": {"La1": "8 In (2 at 3.33, 4 at 3.39 and 2 at 3.64 Å) and 4 Ga at 3.72 Å", "La2": "4 Ga (1 at 3.24, 2 at 3.28 and 1 at 3.74 Å) and 8 In (2 at 3.42, 4 at 3.55 and 2 at 3.64 Å)", "In1": "2 Ga at 2.67 Å, 1 In at 2.81 Å and 6 La at 3.33 to 3.64 Å", "In2": "1 Ga at 2.64 Å, 2 In at 2.77 Å and 6 La (2 at 3.39, 3 at 3.55 and 1 at 3.64 Å)", "Ga": "3 In (1 at 2.64 and 2 at 2.67 Å) and 6 La (3 at 3.24 to 3.28 and 3 at 3.72 to 3.74 Å)"}, "lowest_mixture_of_other_formulas": [{"formula": "LaIn2", "space_group": "Imma", "share_of_atoms": 0.667, "formation_energy_eV_per_atom": -0.67, "structure_is_from": "the Materials Project"}, {"formula": "LaGa2", "space_group": "P6/mmm", "share_of_atoms": 0.333, "formation_energy_eV_per_atom": -0.819, "structure_is_from": "the Materials Project"}], "energy_above_that_mixture_meV_per_atom": 36}, "notes_on_the_results": {"notes": ["DFT reaches this structure both by itself and after a learned potential has taken the relaxation's first steps. No distortion of lower symmetry was looked for, except any that an order of spins or orbitals brings, so the crystal may be unstable against one.", "No lower state came from starting with parallel or opposed spins."]}, "run_times": {"relaxation_and_ground_state": ["The learned potential PET-MAD, first guess at the structure, which DFT may not use (9 atoms): 15 s on 4 vCPUs (Intel Xeon).", "r²SCAN single point, 5 runs (9 atoms): from 14 s (162 k-points, light settings) to 26 s (50 k-points, spin-polarised) on 4 vCPUs (Intel Xeon), summing to 99 s.", "r²SCAN single point, 9 runs: from 8 s (18 atoms, 81 k-points, spin-polarised, light settings) to 20 s (18 atoms, 90 k-points, spin-polarised, light settings) on 16 vCPUs, summing to 1.8 min.", "r²SCAN relaxation, 4 runs (9 atoms): from 10 s (72 k-points, 5 steps) to 27 s (180 k-points, 10 steps) on 16 vCPUs (AMD EPYC), summing to 66 s.", "r²SCAN single point with band energies (9 atoms, 200 k-points, bands at 252 k-points): 12 s on 16 vCPUs (AMD EPYC).", "Together these used 57 vCPU-minutes."]}}